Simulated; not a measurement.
{"formula": "BaMg2Sb2", "space_group": "P-3m1", "property": "point defect", "of": {"defect": "Mg on Ba's site"}, "method": {"name": "HSE06 supercell at one k-point, with the atoms held where r²SCAN+rVV10 left them after a search in PBEsol, and corrected for its size", "program": "VASP 6.6.1, with our DFT code for the band gap and the permittivities, and pydefect 0.10.1 for the correction"}, "notes": ["Charges from +2 to −2 were calculated, in a supercell of 50 atoms whose images lie 11.6 Å apart. There, at one mean-value k-point, away from Γ, VASP relaxed 16 defect structures with PBEsol, and then, with r²SCAN+rVV10, the best at each charge that the defect held. A relaxation stops, often at its first step in the second functional, once it is predicted to gain under 4 meV more in the first or 8 meV in the second, and that gain is counted. One that runs out of steps may have up to 50 meV left. The size correction (after Kumagai and Oba) uses a static permittivity of 13.7 to 15.5 by axis.", "An electron that might trap itself beside it wasn't sought. Only the nearest neighbours are listed, so longer bonds may be left out.", "The remaining notes are on the crystal's structure and ground state.", "Without spin–orbit coupling, a narrow gap in r²SCAN+rVV10 of a compound of Sb, Te, Hg or Tl can be too wide as well as too narrow.", "With spin–orbit coupling a gap in r²SCAN+rVV10 is usually too narrow, so it needn't be nearer the real one than the gap without."], "caution": "The crystal's structure or ground state is in some doubt; see the notes after the results.", "values": {"host_band_gap_eV": 1.36, "stable_charges": [0], "transition_levels": []}, "structure": {"cell": {"a": 4.773, "c": 8.145}, "sites": [["Ba", "1a", 0, 0, 0], ["Mg", "2d", "1/3", "2/3", 0.3764], ["Sb", "2d", "1/3", "2/3", 0.7316]], "relaxed_in": "r²SCAN+rVV10", "starting_structure": "a measured one from the Crystallography Open Database"}, "ground_state": {"method": "r²SCAN+rVV10", "program": "our DFT code", "energy_above_hull_meV_per_atom": 0, "magnetic_order": "none"}, "notes_on_the_results": {"notes": ["VASP then ran HSE06 on one of the defect's structures and on the perfect cell, with the atoms held. Those are the states that were stable in r²SCAN or might become so, and the hybrid hasn't tested any other charge. The valence-band top is the perfect cell's highest level, moved by r²SCAN's step from its k-point to the true top, and the gap of 1.4 eV is HSE06's by our DFT code. These values leave out spin–orbit coupling, which narrows the ground state's gap by 0.21 eV.", "The defect is neutral at every Fermi level, with no level found in the gap. No positive state was found to be stable in the gap. No negative state was found to be stable in the gap.", "Counting from the valence-band top, the study from r²SCAN+rVV10's energies, in the same gap, has no level in the gap.", "At a charge of 0, it has 6 Sb at 3.35 to 3.41 Å and 6 Mg at 4.10 to 4.15 Å, where Ba had 6 Sb at 3.52 Å and 6 Mg at 4.12 Å.", "The remaining notes are on the crystal's structure and ground state.", "Learned potentials relaxed some other structures of this formula and put them higher, and DFT didn't calculate them, so one may still be lower."], "on_the_method": {"known_error": "This sort of defect wasn't checked systematically, but donors' levels deeper than 0.1 eV were 0.3 eV from measured ones on average, and anion vacancies' 0.5 eV."}}, "run_times": {"this_property": ["Our DFT code, r²SCAN single point, 2 runs (5 atoms): 6 s (75 k-points) and 9 s (288 k-points) on 4 vCPUs.", "Our DFT code, r²SCAN single point with band energies, 3 runs (5 atoms, 75 k-points): from 7 s (bands at 18 k-points) to 12 s (bands at 68 k-points) on 4 vCPUs (AMD EPYC), summing to 30 s.", "Our DFT code, HSE06 single point with band energies (5 atoms, 144 k-points, bands at 2 k-points): 50 s on 16 vCPUs (AMD EPYC).", "Our DFT code, r²SCAN single point with band energies (5 atoms, 144 k-points, bands at 4 k-points): 7 s on 4 vCPUs (AMD EPYC).", "Our DFT code, r²SCAN DFPT Γ-point phonons, permittivity and Born charges with their ground state (5 atoms, 144 k-points, 405-point k-mesh for the density and further k-points of its own for the field's response): 33 s on 16 vCPUs (AMD EPYC).", "pydefect, finite-size charge corrections, 14 runs: 2 to 3 s each on 4 vCPUs, summing to 30 s.", "Its runs, timed or not, include those on the perfect crystal, and the semilocal search for the defect's structures."]}}